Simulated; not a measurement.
{"material": "amorphous Ti₀.₆Zn₀.₄O₁.₆ on GaN", "family": "amorphous insulators on GaN and silicon carbide", "design": {"channel": "GaN", "host": "Ti", "guest": "Zn", "share": 0.4, "nitrogen": 0}, "what": "one periodic stack of amorphous Ti₀.₆Zn₀.₄O₁.₆ and GaN(0001), with two interfaces", "formula": "Ga120Ti27Zn18H18N120O81", "method": "Quenched from the melt with the learned potential PET-MAD, and partly relaxed in r²SCAN with the channel's inner planes held. The barriers use this stack's line-up, HSE06 edges for the channel, and dielectric-dependent PBE0 edges for the vibrating glass. The channel is two mirrored halves, whose backs are capped with hydrogen and face each other across a gap.", "check_against_measurements": {"summary": "Barriers for holes were compared with 18 photoemission values from three groups, mostly of simple oxides on GaN. A change of insulator within one group's values was 0.63 eV off, against 1.03 eV for predicting no change, but among the metal oxides alone it was hardly better than predicting no change. Barriers for electrons failed the same check (1.6 eV off, no better than no change), and oxynitrides, the interface's own dipole and the other properties are unchecked.", "properties": {"barrier for holes": {"bar": "missed, with an error in a change of 0.63 eV, where 0.5 was allowed and predicting no change gives 1.03", "least_change_taken_as_resolved": "0.65 eV"}}, "failed": {"barrier for electrons": "an error in a change of 1.63 eV, against a bar of 0.50 and 1.60 for predicting no change"}}, "caveats": ["The hybrid's gaps of these glasses can miss those of real films by about 2 eV either way. Silica's is 9.9 eV against a measured 8.9 (Afanas'ev and Stesmans, 2000), and MgO's barriers on GaN are 2.3 eV for holes and 0.1 for electrons, against a measured 1.2 and 2.8 (Supardan and colleagues, 2019)."], "caution": "Some of these results are doubtful; see the notes after them.", "against_photoemission": "This very pair wasn't compared. In the check's TiO₂ on GaN, the insulator's conduction edge over the channel's valence edge is 0.53 eV above one group's measured value, and the barrier for holes is 0.34 eV above one group's measured value. This design may miss by another amount.", "quench_ps": 13.8, "barriers_ev": {"electrons": 0.928, "holes": 0.848}, "r2scan_gap_at_one_k_point_ev": 2.423, "largest_force_left_ev_angstrom": 0.113, "structure_from_learned_potential": {"lattice_angstrom": [[9.567, 5.524, 0.0], [-9.567, 5.524, 0.0], [0.0, 0.0, 46.248]], "sites_fractional": [["Ga", 0.0022, 0.5003, 0.6058], ["Ga", 0.1694, 0.8337, 0.6065], ["Ga", 0.9976, 0.9989, 0.6072], ["Ga", 0.1689, 0.3313, 0.6086], ["Ga", 0.3336, 0.6655, 0.6055], ["Ga", 0.3346, 0.1657, 0.606], ["Ga", 0.5005, 0.4981, 0.6074], ["Ga", 0.6691, 0.835, 0.6052], ["Ga", 0.5035, 0.0044, 0.6063], ["Ga", 0.6691, 0.3361, 0.606], ["Ga", 0.8349, 0.6669, 0.6061], ["Ga", 0.8361, 0.1685, 0.6072], ["N", 0.1688, 0.6682, 0.5918], ["N", 0.3349, 0.0003, 0.5927], ["N", 0.1658, 0.164, 0.5934], ["N", 0.334, 0.4979, 0.5936], ["N", 0.5014, 0.8348, 0.593], ["N", 0.5008, 0.3324, 0.5924], ["N", 0.6661, 0.6652, 0.5928], ["N", 0.834, 0.0017, 0.5922], ["N", 0.6702, 0.17, 0.5927], ["N", 0.836, 0.502, 0.5925], ["N", 0.002, 0.834, 0.5935], ["N", 0.0051, 0.3342, 0.5934], ["Ga", 0.1669, 0.6671, 0.5502], ["Ga", 0.3335, 0.0001, 0.5505], ["Ga", 0.1663, 0.1664, 0.5509], ["Ga", 0.3332, 0.4991, 0.5509], ["Ga", 0.5002, 0.8337, 0.5505], ["Ga", 0.5002, 0.3333, 0.5504], ["Ga", 0.6661, 0.666, 0.5505], ["Ga", 0.8337, 0.0006, 0.5504], ["Ga", 0.6674, 0.1672, 0.5506], ["Ga", 0.8337, 0.5003, 0.5503], ["Ga", 0.0005, 0.8337, 0.5508], ["Ga", 0.001, 0.3332, 0.551], ["N", 0.0, 0.5, 0.5367], ["N", 0.1667, 0.8333, 0.5367], ["N", 0.0, 0.0, 0.5367], ["N", 0.1667, 0.3333, 0.5367], ["N", 0.3333, 0.6667, 0.5367], ["N", 0.3333, 0.1667, 0.5367], ["N", 0.5, 0.5, 0.5367], ["N", 0.6667, 0.8333, 0.5367], ["N", 0.5, 0.0, 0.5367], ["N", 0.6667, 0.3333, 0.5367], ["N", 0.8333, 0.6667, 0.5367], ["N", 0.8333, 0.1667, 0.5367], ["Ga", 0.0, 0.5, 0.4944], ["Ga", 0.1667, 0.8333, 0.4944], ["Ga", 0.0, 0.0, 0.4944], ["Ga", 0.1667, 0.3333, 0.4944], ["Ga", 0.3333, 0.6667, 0.4944], ["Ga", 0.3333, 0.1667, 0.4944], ["Ga", 0.5, 0.5, 0.4944], ["Ga", 0.6667, 0.8333, 0.4944], ["Ga", 0.5, 0.0, 0.4944], ["Ga", 0.6667, 0.3333, 0.4944], ["Ga", 0.8333, 0.6667, 0.4944], ["Ga", 0.8333, 0.1667, 0.4944], ["N", 0.1667, 0.6667, 0.4805], ["N", 0.3333, 1.0, 0.4805], ["N", 0.1667, 0.1667, 0.4805], ["N", 0.3333, 0.5, 0.4805], ["N", 0.5, 0.8333, 0.4805], ["N", 0.5, 0.3333, 0.4805], ["N", 0.6667, 0.6667, 0.4805], ["N", 0.8333, 1.0, 0.4805], ["N", 0.6667, 0.1667, 0.4805], ["N", 0.8333, 0.5, 0.4805], ["N", 0.0, 0.8333, 0.4805], ["N", 1.0, 0.3333, 0.4805], ["Ga", 0.1667, 0.6667, 0.4382], ["Ga", 0.3333, 1.0, 0.4382], ["Ga", 0.1667, 0.1667, 0.4382], ["Ga", 0.3333, 0.5, 0.4382], ["Ga", 0.5, 0.8333, 0.4382], ["Ga", 0.5, 0.3333, 0.4382], ["Ga", 0.6667, 0.6667, 0.4382], ["Ga", 0.8333, 1.0, 0.4382], ["Ga", 0.6667, 0.1667, 0.4382], ["Ga", 0.8333, 0.5, 0.4382], ["Ga", 0.0, 0.8333, 0.4382], ["Ga", 1.0, 0.3333, 0.4382], ["N", 0.0, 0.5, 0.4244], ["N", 0.1667, 0.8333, 0.4244], ["N", 0.0, 0.0, 0.4244], ["N", 0.1667, 0.3333, 0.4244], ["N", 0.3333, 0.6667, 0.4244], ["N", 0.3333, 0.1667, 0.4244], ["N", 0.5, 0.5, 0.4244], ["N", 0.6667, 0.8333, 0.4244], ["N", 0.5, 0.0, 0.4244], ["N", 0.6667, 0.3333, 0.4244], ["N", 0.8333, 0.6667, 0.4244], ["N", 0.8333, 0.1667, 0.4244], ["Ga", 0.0, 0.5, 0.382], ["Ga", 0.1667, 0.8333, 0.382], ["Ga", 0.0, 0.0, 0.382], ["Ga", 0.1667, 0.3333, 0.382], ["Ga", 0.3333, 0.6667, 0.382], ["Ga", 0.3333, 0.1667, 0.382], ["Ga", 0.5, 0.5, 0.382], ["Ga", 0.6667, 0.8333, 0.382], ["Ga", 0.5, 0.0, 0.382], ["Ga", 0.6667, 0.3333, 0.382], ["Ga", 0.8333, 0.6667, 0.382], ["Ga", 0.8333, 0.1667, 0.382], ["N", 0.1667, 0.6667, 0.3682], ["N", 0.3333, 1.0, 0.3682], ["N", 0.1667, 0.1667, 0.3682], ["N", 0.3333, 0.5, 0.3682], ["N", 0.5, 0.8333, 0.3682], ["N", 0.5, 0.3333, 0.3682], ["N", 0.6667, 0.6667, 0.3682], ["N", 0.8333, 1.0, 0.3682], ["N", 0.6667, 0.1667, 0.3682], ["N", 0.8333, 0.5, 0.3682], ["N", 0.0, 0.8333, 0.3682], ["N", 1.0, 0.3333, 0.3682], ["H", 0.3333, 1.0, 0.3461], ["H", 0.1667, 0.1667, 0.3461], ["H", 0.3333, 0.5, 0.3461], ["H", 0.5, 0.8333, 0.3461], ["H", 0.6667, 0.6667, 0.3461], ["H", 0.6667, 0.1667, 0.3461], ["H", 0.8333, 0.5, 0.3461], ["H", 0.0, 0.8333, 0.3461], ["H", 1.0, 0.3333, 0.3461], ["Ga", 0.9961, 0.5007, 0.0004], ["Ga", 0.163, 0.8367, 0.0008], ["Ga", 0.9962, 0.9997, 0.0002], ["Ga", 0.1651, 0.3401, 0.0009], ["Ga", 0.3323, 0.6701, 0.001], ["Ga", 0.3328, 0.1766, 0.9987], ["Ga", 0.5, 0.5108, 0.0003], ["Ga", 0.6676, 0.8417, 0.0006], ["Ga", 0.4967, 0.0048, 0.9979], ["Ga", 0.6659, 0.3395, 0.9998], ["Ga", 0.8329, 0.6691, 0.0006], ["Ga", 0.8334, 0.1719, 0.0011], ["N", 0.1641, 0.6689, 0.0132], ["N", 0.3312, 0.0065, 0.0132], ["N", 0.1626, 0.1697, 0.0127], ["N", 0.332, 0.5037, 0.0148], ["N", 0.4996, 0.8404, 0.0138], ["N", 0.4996, 0.3412, 0.0134], ["N", 0.669, 0.6749, 0.0138], ["N", 0.8331, 0.0051, 0.0144], ["N", 0.6649, 0.1711, 0.0127], ["N", 0.8318, 0.503, 0.0147], ["N", 0.9971, 0.8358, 0.0149], ["N", 0.9976, 0.3364, 0.015], ["Ga", 0.1663, 0.6667, 0.0559], ["Ga", 0.3337, 0.0012, 0.0555], ["Ga", 0.1664, 0.1669, 0.0556], ["Ga", 0.3334, 0.5004, 0.0565], ["Ga", 0.5002, 0.8349, 0.0559], ["Ga", 0.5, 0.3342, 0.0557], ["Ga", 0.6673, 0.6677, 0.0561], ["Ga", 0.8334, 0.0005, 0.0564], ["Ga", 0.666, 0.167, 0.0555], ["Ga", 0.8331, 0.5001, 0.0563], ["Ga", 0.9996, 0.8334, 0.0565], ["Ga", 0.9997, 0.3336, 0.0566], ["N", 0.0, 0.5, 0.07], ["N", 0.1667, 0.8333, 0.07], ["N", 0.0, 0.0, 0.07], ["N", 0.1667, 0.3333, 0.07], ["N", 0.3333, 0.6667, 0.07], ["N", 0.3333, 0.1667, 0.07], ["N", 0.5, 0.5, 0.07], ["N", 0.6667, 0.8333, 0.07], ["N", 0.5, 0.0, 0.07], ["N", 0.6667, 0.3333, 0.07], ["N", 0.8333, 0.6667, 0.07], ["N", 0.8333, 0.1667, 0.07], ["Ga", 0.0, 0.5, 0.1123], ["Ga", 0.1667, 0.8333, 0.1123], ["Ga", 0.0, 0.0, 0.1123], ["Ga", 0.1667, 0.3333, 0.1123], ["Ga", 0.3333, 0.6667, 0.1123], ["Ga", 0.3333, 0.1667, 0.1123], ["Ga", 0.5, 0.5, 0.1123], ["Ga", 0.6667, 0.8333, 0.1123], ["Ga", 0.5, 0.0, 0.1123], ["Ga", 0.6667, 0.3333, 0.1123], ["Ga", 0.8333, 0.6667, 0.1123], ["Ga", 0.8333, 0.1667, 0.1123], ["N", 0.1667, 0.6667, 0.1262], ["N", 0.3333, 1.0, 0.1262], ["N", 0.1667, 0.1667, 0.1262], ["N", 0.3333, 0.5, 0.1262], ["N", 0.5, 0.8333, 0.1262], ["N", 0.5, 0.3333, 0.1262], ["N", 0.6667, 0.6667, 0.1262], ["N", 0.8333, 1.0, 0.1262], ["N", 0.6667, 0.1667, 0.1262], ["N", 0.8333, 0.5, 0.1262], ["N", 0.0, 0.8333, 0.1262], ["N", 1.0, 0.3333, 0.1262], ["Ga", 0.1667, 0.6667, 0.1685], ["Ga", 0.3333, 1.0, 0.1685], ["Ga", 0.1667, 0.1667, 0.1685], ["Ga", 0.3333, 0.5, 0.1685], ["Ga", 0.5, 0.8333, 0.1685], ["Ga", 0.5, 0.3333, 0.1685], ["Ga", 0.6667, 0.6667, 0.1685], ["Ga", 0.8333, 1.0, 0.1685], ["Ga", 0.6667, 0.1667, 0.1685], ["Ga", 0.8333, 0.5, 0.1685], ["Ga", 0.0, 0.8333, 0.1685], ["Ga", 1.0, 0.3333, 0.1685], ["N", 0.0, 0.5, 0.1823], ["N", 0.1667, 0.8333, 0.1823], ["N", 0.0, 0.0, 0.1823], ["N", 0.1667, 0.3333, 0.1823], ["N", 0.3333, 0.6667, 0.1823], ["N", 0.3333, 0.1667, 0.1823], ["N", 0.5, 0.5, 0.1823], ["N", 0.6667, 0.8333, 0.1823], ["N", 0.5, 0.0, 0.1823], ["N", 0.6667, 0.3333, 0.1823], ["N", 0.8333, 0.6667, 0.1823], ["N", 0.8333, 0.1667, 0.1823], ["Ga", 0.0, 0.5, 0.2246], ["Ga", 0.1667, 0.8333, 0.2246], ["Ga", 0.0, 0.0, 0.2246], ["Ga", 0.1667, 0.3333, 0.2246], ["Ga", 0.3333, 0.6667, 0.2246], ["Ga", 0.3333, 0.1667, 0.2246], ["Ga", 0.5, 0.5, 0.2246], ["Ga", 0.6667, 0.8333, 0.2246], ["Ga", 0.5, 0.0, 0.2246], ["Ga", 0.6667, 0.3333, 0.2246], ["Ga", 0.8333, 0.6667, 0.2246], ["Ga", 0.8333, 0.1667, 0.2246], ["N", 0.1667, 0.6667, 0.2385], ["N", 0.3333, 1.0, 0.2385], ["N", 0.1667, 0.1667, 0.2385], ["N", 0.3333, 0.5, 0.2385], ["N", 0.5, 0.8333, 0.2385], ["N", 0.5, 0.3333, 0.2385], ["N", 0.6667, 0.6667, 0.2385], ["N", 0.8333, 1.0, 0.2385], ["N", 0.6667, 0.1667, 0.2385], ["N", 0.8333, 0.5, 0.2385], ["N", 0.0, 0.8333, 0.2385], ["N", 1.0, 0.3333, 0.2385], ["H", 0.3333, 1.0, 0.2605], ["H", 0.1667, 0.1667, 0.2605], ["H", 0.3333, 0.5, 0.2605], ["H", 0.5, 0.8333, 0.2605], ["H", 0.6667, 0.6667, 0.2605], ["H", 0.6667, 0.1667, 0.2605], ["H", 0.8333, 0.5, 0.2605], ["H", 0.0, 0.8333, 0.2605], ["H", 1.0, 0.3333, 0.2605], ["O", 0.3307, 0.6713, 0.6458], ["O", 0.982, 0.2906, 0.7587], ["O", 0.2684, 0.9545, 0.8332], ["O", 0.7646, 0.3533, 0.748], ["O", 0.6808, 0.7752, 0.8598], ["Ti", 0.1703, 0.6655, 0.6623], ["O", 0.6865, 0.4936, 0.8116], ["O", 0.3336, 0.1588, 0.6467], ["O", 0.1805, 0.3038, 0.6489], ["O", 0.4837, 0.5774, 0.8051], ["O", 0.0401, 0.7986, 0.8037], ["Ti", 0.5532, 0.964, 0.719], ["O", 0.7452, 0.7965, 0.7499], ["O", 0.9163, 0.1541, 0.7074], ["Ti", 0.5569, 0.3189, 0.8827], ["O", 0.4357, 0.9014, 0.7496], ["Zn", 0.4444, 0.053, 0.7704], ["Ti", 0.1738, 0.1653, 0.9112], ["Ti", 0.0341, 0.3715, 0.9363], ["O", 0.5323, 0.6308, 0.9081], ["Ti", 0.6735, 0.4903, 0.6694], ["O", 0.6556, 0.1517, 0.7051], ["O", 0.9436, 0.7267, 0.749], ["O", 0.3582, 0.6793, 0.9619], ["O", 0.4106, 0.2231, 0.8539], ["O", 0.685, 0.3549, 0.646], ["O", 0.1305, 0.6405, 0.7], ["O", 0.7863, 0.496, 0.7004], ["Ti", 0.1449, 0.7624, 0.8346], ["Zn", 0.6865, 0.1873, 0.6635], ["O", 0.1504, 0.1581, 0.8109], ["O", 0.6681, 0.8332, 0.646], ["Zn", 0.3113, 0.5636, 0.8228], ["Ti", 0.6501, 0.6312, 0.825], ["O", 0.4243, 0.6205, 0.7349], ["O", 0.151, 0.3759, 0.9624], ["Zn", 0.5779, 0.0499, 0.9229], ["O", 0.4765, 0.2203, 0.7428], ["O", 0.4941, 0.4645, 0.647], ["Ti", 0.2923, 0.1339, 0.7299], ["O", 0.9623, 0.4673, 0.9609], ["O", 0.6676, 0.8601, 0.9594], ["O", 0.5247, 0.3564, 0.6918], ["Zn", 0.3167, 0.0238, 0.9451], ["Zn", 0.2933, 0.6958, 0.7294], ["O", 0.8593, 0.6645, 0.9606], ["O", 0.207, 0.7655, 0.8777], ["O", 0.551, 0.1569, 0.8014], ["O", 0.5116, 0.5471, 0.9609], ["Zn", 0.3411, 0.996, 0.6669], ["Ti", 0.8285, 0.224, 0.7337], ["Ti", 0.0473, 0.5802, 0.893], ["Ti", 0.8974, 0.8234, 0.7736], ["Ti", 0.814, 0.4841, 0.8381], ["O", 0.5213, 0.1785, 0.9058], ["Ti", 0.3373, 0.3024, 0.6672], ["O", 0.955, 0.9611, 0.9604], ["O", 0.6965, 0.3323, 0.8594], ["O", 0.1773, 0.4172, 0.7963], ["Ti", 0.2448, 0.2207, 0.846], ["O", 0.4121, 0.8472, 0.6943], ["O", 0.8045, 0.6357, 0.8576], ["Ti", 0.8492, 0.978, 0.7279], ["O", 0.0005, 0.5738, 0.8545], ["O", 0.0221, 0.1838, 0.9218], ["O", 0.8924, 0.4141, 0.9101], ["Ti", 0.8107, 0.8202, 0.6658], ["O", 0.8839, 0.4271, 0.8077], ["O", 0.662, 0.6515, 0.689], ["O", 0.3375, 0.204, 0.9588], ["Ti", 0.1169, 0.2538, 0.7778], ["Ti", 0.9925, 0.8277, 0.9377], ["Ti", 0.6269, 0.3812, 0.7271], ["O", 0.9037, 0.9012, 0.7], ["O", 0.7382, 0.0321, 0.9083], ["Ti", 0.8427, 0.026, 0.9386], ["O", 0.2339, 0.6926, 0.8172], ["Zn", 0.4706, 0.0831, 0.838], ["O", 0.732, 0.0563, 0.7485], ["O", 0.1243, 0.1199, 0.8739], ["O", 0.6722, 0.3738, 0.9601], ["Zn", 0.9886, 0.1656, 0.6668], ["O", 0.3516, 0.3332, 0.9055], ["O", 0.9781, 0.0143, 0.7603], ["O", 0.6529, 0.8703, 0.7092], ["O", 0.8464, 0.1626, 0.9605], ["O", 0.9792, 0.672, 0.9151], ["O", 0.4666, 0.8287, 0.9134], ["Zn", 0.1392, 0.7932, 0.7658], ["O", 0.2634, 0.3879, 0.8522], ["Zn", 0.1814, 0.0062, 0.803], ["O", 0.239, 0.9994, 0.7637], ["Zn", 0.967, 0.6003, 0.7232], ["O", 0.1865, 0.8306, 0.6468], ["Ti", 0.5066, 0.7085, 0.9426], ["O", 0.1252, 0.6224, 0.755], ["O", 0.9572, 0.9795, 0.6467], ["Ti", 0.8217, 0.496, 0.9368], ["Zn", 0.5065, 0.834, 0.6608], ["O", 0.3795, 0.6444, 0.8636], ["O", 0.1453, 0.854, 0.9616], ["O", 0.7804, 0.7757, 0.8048], ["O", 0.5122, 0.016, 0.6466], ["Ti", 0.3877, 0.8012, 0.8784], ["Ti", 0.6049, 0.6807, 0.7244], ["O", 0.8161, 0.6707, 0.6467], ["Zn", 0.6759, 0.9322, 0.8728], ["O", 0.4804, 0.0223, 0.9589], ["Ti", 0.4014, 0.4997, 0.8816], ["O", 0.2516, 0.2339, 0.7011], ["O", 0.2952, 0.0199, 0.7052], ["Zn", 0.042, 0.4771, 0.7832], ["O", 0.8419, 0.1804, 0.6466], ["O", 0.1518, 0.505, 0.9097], ["O", 0.5202, 0.9573, 0.8594], ["O", 0.5419, 0.5004, 0.8632], ["O", 0.6736, 0.4825, 0.9096], ["O", 0.1546, 0.9971, 0.9194], ["Ti", 0.7198, 0.6768, 0.8878], ["O", 0.8414, 0.8188, 0.9121], ["Zn", 0.421, 0.4876, 0.7668], ["Zn", 0.7018, 0.3265, 0.7889], ["Zn", 0.4971, 0.3789, 0.9428], ["O", 0.0253, 0.5268, 0.6449], ["O", 0.5947, 0.5121, 0.7435], ["O", 0.269, 0.2937, 0.758]]}, "structure_after_r2scan": {"lattice_angstrom": [[9.567, 5.524, 0.0], [-9.567, 5.524, 0.0], [0.0, 0.0, 46.248]], "sites_fractional": [["Ga", 0.0003, 0.4967, 0.6056], ["Ga", 0.1677, 0.83, 0.6064], ["Ga", 0.9957, 0.9948, 0.6073], ["Ga", 0.1675, 0.3277, 0.6088], ["Ga", 0.3318, 0.6617, 0.6054], ["Ga", 0.3331, 0.1623, 0.6059], ["Ga", 0.4992, 0.4941, 0.6077], ["Ga", 0.6677, 0.8316, 0.6056], ["Ga", 0.5016, 0.0002, 0.6065], ["Ga", 0.6675, 0.332, 0.6061], ["Ga", 0.8331, 0.6632, 0.6061], ["Ga", 0.8346, 0.165, 0.6072], ["N", 0.1673, 0.6648, 0.5917], ["N", 0.3336, 0.9968, 0.5927], ["N", 0.1643, 0.1607, 0.5934], ["N", 0.3328, 0.4942, 0.5937], ["N", 0.4999, 0.8314, 0.593], ["N", 0.4996, 0.329, 0.5924], ["N", 0.6647, 0.6621, 0.5929], ["N", 0.8325, 0.9983, 0.5922], ["N", 0.6684, 0.166, 0.5928], ["N", 0.8342, 0.4986, 0.5924], ["N", 0.0005, 0.8305, 0.5935], ["N", 0.0038, 0.3308, 0.5934], ["Ga", 0.1668, 0.6667, 0.5502], ["Ga", 0.3335, 0.9997, 0.5505], ["Ga", 0.166, 0.166, 0.551], ["Ga", 0.333, 0.4985, 0.5511], ["Ga", 0.5001, 0.8334, 0.5506], ["Ga", 0.5001, 0.333, 0.5505], ["Ga", 0.666, 0.6657, 0.5507], ["Ga", 0.8335, 0.0003, 0.5505], ["Ga", 0.6672, 0.1667, 0.5507], ["Ga", 0.8335, 0.5, 0.5504], ["Ga", 0.0002, 0.8333, 0.5509], ["Ga", 0.001, 0.3328, 0.551], ["N", 0.0, 0.5, 0.5367], ["N", 0.1667, 0.8333, 0.5367], ["N", 0.0, 0.0, 0.5367], ["N", 0.1667, 0.3333, 0.5367], ["N", 0.3333, 0.6667, 0.5367], ["N", 0.3333, 0.1667, 0.5367], ["N", 0.5, 0.5, 0.5367], ["N", 0.6667, 0.8333, 0.5367], ["N", 0.5, 0.0, 0.5367], ["N", 0.6667, 0.3333, 0.5367], ["N", 0.8333, 0.6667, 0.5367], ["N", 0.8333, 0.1667, 0.5367], ["Ga", 0.0, 0.5, 0.4944], ["Ga", 0.1667, 0.8333, 0.4944], ["Ga", 0.0, 0.0, 0.4944], ["Ga", 0.1667, 0.3333, 0.4944], ["Ga", 0.3333, 0.6667, 0.4944], ["Ga", 0.3333, 0.1667, 0.4944], ["Ga", 0.5, 0.5, 0.4944], ["Ga", 0.6667, 0.8333, 0.4944], ["Ga", 0.5, 0.0, 0.4944], ["Ga", 0.6667, 0.3333, 0.4944], ["Ga", 0.8333, 0.6667, 0.4944], ["Ga", 0.8333, 0.1667, 0.4944], ["N", 0.1667, 0.6667, 0.4805], ["N", 0.3333, 1.0, 0.4805], ["N", 0.1667, 0.1667, 0.4805], ["N", 0.3333, 0.5, 0.4805], ["N", 0.5, 0.8333, 0.4805], ["N", 0.5, 0.3333, 0.4805], ["N", 0.6667, 0.6667, 0.4805], ["N", 0.8333, 1.0, 0.4805], ["N", 0.6667, 0.1667, 0.4805], ["N", 0.8333, 0.5, 0.4805], ["N", 0.0, 0.8333, 0.4805], ["N", 1.0, 0.3333, 0.4805], ["Ga", 0.1667, 0.6667, 0.4382], ["Ga", 0.3333, 1.0, 0.4382], ["Ga", 0.1667, 0.1667, 0.4382], ["Ga", 0.3333, 0.5, 0.4382], ["Ga", 0.5, 0.8333, 0.4382], ["Ga", 0.5, 0.3333, 0.4382], ["Ga", 0.6667, 0.6667, 0.4382], ["Ga", 0.8333, 1.0, 0.4382], ["Ga", 0.6667, 0.1667, 0.4382], ["Ga", 0.8333, 0.5, 0.4382], ["Ga", 0.0, 0.8333, 0.4382], ["Ga", 1.0, 0.3333, 0.4382], ["N", 0.0, 0.5, 0.4244], ["N", 0.1667, 0.8333, 0.4244], ["N", 0.0, 0.0, 0.4244], ["N", 0.1667, 0.3333, 0.4244], ["N", 0.3333, 0.6667, 0.4244], ["N", 0.3333, 0.1667, 0.4244], ["N", 0.5, 0.5, 0.4244], ["N", 0.6667, 0.8333, 0.4244], ["N", 0.5, 0.0, 0.4244], ["N", 0.6667, 0.3333, 0.4244], ["N", 0.8333, 0.6667, 0.4244], ["N", 0.8333, 0.1667, 0.4244], ["Ga", 0.0, 0.5, 0.382], ["Ga", 0.1667, 0.8333, 0.382], ["Ga", 0.0, 0.0, 0.382], ["Ga", 0.1667, 0.3333, 0.382], ["Ga", 0.3333, 0.6667, 0.382], ["Ga", 0.3333, 0.1667, 0.382], ["Ga", 0.5, 0.5, 0.382], ["Ga", 0.6667, 0.8333, 0.382], ["Ga", 0.5, 0.0, 0.382], ["Ga", 0.6667, 0.3333, 0.382], ["Ga", 0.8333, 0.6667, 0.382], ["Ga", 0.8333, 0.1667, 0.382], ["N", 0.1667, 0.6667, 0.3682], ["N", 0.3333, 1.0, 0.3682], ["N", 0.1667, 0.1667, 0.3682], ["N", 0.3333, 0.5, 0.3682], ["N", 0.5, 0.8333, 0.3682], ["N", 0.5, 0.3333, 0.3682], ["N", 0.6667, 0.6667, 0.3682], ["N", 0.8333, 1.0, 0.3682], ["N", 0.6667, 0.1667, 0.3682], ["N", 0.8333, 0.5, 0.3682], ["N", 0.0, 0.8333, 0.3682], ["N", 1.0, 0.3333, 0.3682], ["H", 0.3333, 1.0, 0.3461], ["H", 0.1667, 0.1667, 0.3461], ["H", 0.3333, 0.5, 0.3461], ["H", 0.5, 0.8333, 0.3461], ["H", 0.6667, 0.6667, 0.3461], ["H", 0.6667, 0.1667, 0.3461], ["H", 0.8333, 0.5, 0.3461], ["H", 0.0, 0.8333, 0.3461], ["H", 1.0, 0.3333, 0.3461], ["Ga", 0.9974, 0.4987, 0.0004], ["Ga", 0.1646, 0.8354, 0.0005], ["Ga", 0.9972, 0.9974, 0.9999], ["Ga", 0.1665, 0.3386, 0.0008], ["Ga", 0.3344, 0.6688, 0.0006], ["Ga", 0.3347, 0.1749, 0.9987], ["Ga", 0.5013, 0.5082, 0.0003], ["Ga", 0.6682, 0.8393, 0.0006], ["Ga", 0.4979, 0.003, 0.9979], ["Ga", 0.6676, 0.3377, 0.0], ["Ga", 0.8347, 0.6673, 0.0004], ["Ga", 0.8347, 0.1701, 0.0009], ["N", 0.1658, 0.6675, 0.013], ["N", 0.3327, 0.0051, 0.0132], ["N", 0.1638, 0.1679, 0.0125], ["N", 0.3336, 0.5024, 0.0147], ["N", 0.501, 0.8388, 0.0138], ["N", 0.5013, 0.3397, 0.0135], ["N", 0.6706, 0.6732, 0.0137], ["N", 0.8342, 0.0032, 0.0142], ["N", 0.6662, 0.1691, 0.0128], ["N", 0.8337, 0.5018, 0.0147], ["N", 0.9985, 0.8343, 0.0147], ["N", 0.9988, 0.3347, 0.0149], ["Ga", 0.1665, 0.6667, 0.0558], ["Ga", 0.3337, 0.0011, 0.0554], ["Ga", 0.1664, 0.1666, 0.0555], ["Ga", 0.3336, 0.5003, 0.0564], ["Ga", 0.5003, 0.8347, 0.0558], ["Ga", 0.5001, 0.3341, 0.0558], ["Ga", 0.6675, 0.6676, 0.056], ["Ga", 0.8336, 0.0003, 0.0562], ["Ga", 0.6661, 0.1667, 0.0555], ["Ga", 0.8334, 0.5002, 0.0563], ["Ga", 0.9997, 0.8334, 0.0564], ["Ga", 0.9998, 0.3335, 0.0566], ["N", 0.0, 0.5, 0.07], ["N", 0.1667, 0.8333, 0.07], ["N", 0.0, 0.0, 0.07], ["N", 0.1667, 0.3333, 0.07], ["N", 0.3333, 0.6667, 0.07], ["N", 0.3333, 0.1667, 0.07], ["N", 0.5, 0.5, 0.07], ["N", 0.6667, 0.8333, 0.07], ["N", 0.5, 0.0, 0.07], ["N", 0.6667, 0.3333, 0.07], ["N", 0.8333, 0.6667, 0.07], ["N", 0.8333, 0.1667, 0.07], ["Ga", 0.0, 0.5, 0.1123], ["Ga", 0.1667, 0.8333, 0.1123], ["Ga", 0.0, 0.0, 0.1123], ["Ga", 0.1667, 0.3333, 0.1123], ["Ga", 0.3333, 0.6667, 0.1123], ["Ga", 0.3333, 0.1667, 0.1123], ["Ga", 0.5, 0.5, 0.1123], ["Ga", 0.6667, 0.8333, 0.1123], ["Ga", 0.5, 0.0, 0.1123], ["Ga", 0.6667, 0.3333, 0.1123], ["Ga", 0.8333, 0.6667, 0.1123], ["Ga", 0.8333, 0.1667, 0.1123], ["N", 0.1667, 0.6667, 0.1262], ["N", 0.3333, 1.0, 0.1262], ["N", 0.1667, 0.1667, 0.1262], ["N", 0.3333, 0.5, 0.1262], ["N", 0.5, 0.8333, 0.1262], ["N", 0.5, 0.3333, 0.1262], ["N", 0.6667, 0.6667, 0.1262], ["N", 0.8333, 1.0, 0.1262], ["N", 0.6667, 0.1667, 0.1262], ["N", 0.8333, 0.5, 0.1262], ["N", 0.0, 0.8333, 0.1262], ["N", 1.0, 0.3333, 0.1262], ["Ga", 0.1667, 0.6667, 0.1685], ["Ga", 0.3333, 1.0, 0.1685], ["Ga", 0.1667, 0.1667, 0.1685], ["Ga", 0.3333, 0.5, 0.1685], ["Ga", 0.5, 0.8333, 0.1685], ["Ga", 0.5, 0.3333, 0.1685], ["Ga", 0.6667, 0.6667, 0.1685], ["Ga", 0.8333, 1.0, 0.1685], ["Ga", 0.6667, 0.1667, 0.1685], ["Ga", 0.8333, 0.5, 0.1685], ["Ga", 0.0, 0.8333, 0.1685], ["Ga", 1.0, 0.3333, 0.1685], ["N", 0.0, 0.5, 0.1823], ["N", 0.1667, 0.8333, 0.1823], ["N", 0.0, 0.0, 0.1823], ["N", 0.1667, 0.3333, 0.1823], ["N", 0.3333, 0.6667, 0.1823], ["N", 0.3333, 0.1667, 0.1823], ["N", 0.5, 0.5, 0.1823], ["N", 0.6667, 0.8333, 0.1823], ["N", 0.5, 0.0, 0.1823], ["N", 0.6667, 0.3333, 0.1823], ["N", 0.8333, 0.6667, 0.1823], ["N", 0.8333, 0.1667, 0.1823], ["Ga", 0.0, 0.5, 0.2246], ["Ga", 0.1667, 0.8333, 0.2246], ["Ga", 0.0, 0.0, 0.2246], ["Ga", 0.1667, 0.3333, 0.2246], ["Ga", 0.3333, 0.6667, 0.2246], ["Ga", 0.3333, 0.1667, 0.2246], ["Ga", 0.5, 0.5, 0.2246], ["Ga", 0.6667, 0.8333, 0.2246], ["Ga", 0.5, 0.0, 0.2246], ["Ga", 0.6667, 0.3333, 0.2246], ["Ga", 0.8333, 0.6667, 0.2246], ["Ga", 0.8333, 0.1667, 0.2246], ["N", 0.1667, 0.6667, 0.2385], ["N", 0.3333, 1.0, 0.2385], ["N", 0.1667, 0.1667, 0.2385], ["N", 0.3333, 0.5, 0.2385], ["N", 0.5, 0.8333, 0.2385], ["N", 0.5, 0.3333, 0.2385], ["N", 0.6667, 0.6667, 0.2385], ["N", 0.8333, 1.0, 0.2385], ["N", 0.6667, 0.1667, 0.2385], ["N", 0.8333, 0.5, 0.2385], ["N", 0.0, 0.8333, 0.2385], ["N", 1.0, 0.3333, 0.2385], ["H", 0.3333, 1.0, 0.2605], ["H", 0.1667, 0.1667, 0.2605], ["H", 0.3333, 0.5, 0.2605], ["H", 0.5, 0.8333, 0.2605], ["H", 0.6667, 0.6667, 0.2605], ["H", 0.6667, 0.1667, 0.2605], ["H", 0.8333, 0.5, 0.2605], ["H", 0.0, 0.8333, 0.2605], ["H", 1.0, 0.3333, 0.2605], ["O", 0.3267, 0.6639, 0.6456], ["O", 0.9841, 0.2757, 0.7585], ["O", 0.2825, 0.9304, 0.8313], ["O", 0.7676, 0.3418, 0.7473], ["O", 0.6874, 0.764, 0.8595], ["Ti", 0.1661, 0.6571, 0.662], ["O", 0.6899, 0.4784, 0.8114], ["O", 0.3308, 0.1513, 0.6465], ["O", 0.1776, 0.2962, 0.6489], ["O", 0.4884, 0.5617, 0.8047], ["O", 0.0442, 0.781, 0.8038], ["Ti", 0.5537, 0.9519, 0.7198], ["O", 0.7471, 0.7838, 0.7504], ["O", 0.9162, 0.1404, 0.7072], ["Ti", 0.5572, 0.3052, 0.8829], ["O", 0.4381, 0.8917, 0.7503], ["Zn", 0.4464, 0.0433, 0.7709], ["Ti", 0.1734, 0.157, 0.9101], ["Ti", 0.0354, 0.3624, 0.9361], ["O", 0.5375, 0.6223, 0.9077], ["Ti", 0.6708, 0.4801, 0.6696], ["O", 0.6564, 0.1386, 0.7052], ["O", 0.9481, 0.7162, 0.7487], ["O", 0.363, 0.6739, 0.9616], ["O", 0.4106, 0.2068, 0.8537], ["O", 0.6819, 0.3451, 0.646], ["O", 0.1283, 0.6278, 0.6996], ["O", 0.7851, 0.4839, 0.7002], ["Ti", 0.1471, 0.7424, 0.8333], ["Zn", 0.683, 0.1772, 0.6639], ["O", 0.1571, 0.1426, 0.8106], ["O", 0.6642, 0.8249, 0.6461], ["Zn", 0.3172, 0.5466, 0.8228], ["Ti", 0.6547, 0.6161, 0.8248], ["O", 0.4244, 0.6063, 0.735], ["O", 0.1531, 0.3691, 0.9622], ["Zn", 0.5777, 0.0349, 0.923], ["O", 0.4774, 0.2065, 0.7424], ["O", 0.4918, 0.456, 0.647], ["Ti", 0.292, 0.1193, 0.7301], ["O", 0.9656, 0.4631, 0.9609], ["O", 0.6698, 0.8541, 0.9593], ["O", 0.5239, 0.3468, 0.6919], ["Zn", 0.3202, 0.0206, 0.9446], ["Zn", 0.293, 0.6794, 0.7284], ["O", 0.8617, 0.6586, 0.9607], ["O", 0.2097, 0.7508, 0.8767], ["O", 0.5575, 0.1489, 0.8012], ["O", 0.5153, 0.5412, 0.9608], ["Zn", 0.3371, 0.99, 0.6665], ["Ti", 0.8316, 0.2121, 0.734], ["Ti", 0.0517, 0.5708, 0.893], ["Ti", 0.8996, 0.8111, 0.7733], ["Ti", 0.8153, 0.4678, 0.8381], ["O", 0.5191, 0.1632, 0.9057], ["Ti", 0.3336, 0.2941, 0.6672], ["O", 0.9565, 0.9558, 0.9601], ["O", 0.6949, 0.3158, 0.8594], ["O", 0.1806, 0.3976, 0.7961], ["Ti", 0.2487, 0.2116, 0.8456], ["O", 0.4127, 0.831, 0.6956], ["O", 0.8059, 0.6196, 0.8573], ["Ti", 0.8495, 0.966, 0.7281], ["O", 0.0012, 0.5584, 0.8548], ["O", 0.0231, 0.1773, 0.9214], ["O", 0.8953, 0.4058, 0.9104], ["Ti", 0.8069, 0.8103, 0.6659], ["O", 0.8895, 0.4148, 0.8078], ["O", 0.6604, 0.6405, 0.689], ["O", 0.3445, 0.2003, 0.9589], ["Ti", 0.1178, 0.236, 0.7772], ["Ti", 0.9939, 0.8189, 0.9373], ["Ti", 0.6271, 0.3688, 0.7268], ["O", 0.901, 0.8869, 0.6999], ["O", 0.7411, 0.0219, 0.9083], ["Ti", 0.8461, 0.0221, 0.939], ["O", 0.2202, 0.6558, 0.8156], ["Zn", 0.4806, 0.0743, 0.838], ["O", 0.734, 0.0438, 0.7488], ["O", 0.1231, 0.1117, 0.8729], ["O", 0.6766, 0.368, 0.9604], ["Zn", 0.9855, 0.1557, 0.6667], ["O", 0.353, 0.3224, 0.9049], ["O", 0.98, 0.0031, 0.7601], ["O", 0.6541, 0.8576, 0.7098], ["O", 0.8484, 0.1594, 0.9604], ["O", 0.9851, 0.6646, 0.9153], ["O", 0.4704, 0.8189, 0.9131], ["Zn", 0.1431, 0.7818, 0.7649], ["O", 0.2703, 0.3808, 0.8515], ["Zn", 0.1865, 0.9887, 0.8043], ["O", 0.2404, 0.9867, 0.764], ["Zn", 0.9652, 0.5843, 0.7233], ["O", 0.1838, 0.8231, 0.6466], ["Ti", 0.511, 0.7002, 0.9425], ["O", 0.1279, 0.6098, 0.7545], ["O", 0.953, 0.9706, 0.6466], ["Ti", 0.8269, 0.4888, 0.9373], ["Zn", 0.5024, 0.8235, 0.6611], ["O", 0.387, 0.6373, 0.8631], ["O", 0.1479, 0.8504, 0.9614], ["O", 0.7868, 0.7617, 0.8051], ["O", 0.5078, 0.0064, 0.6468], ["Ti", 0.3926, 0.7923, 0.878], ["Ti", 0.6052, 0.6692, 0.7247], ["O", 0.8126, 0.6619, 0.6465], ["Zn", 0.6818, 0.9204, 0.873], ["O", 0.4811, 0.0133, 0.9587], ["Ti", 0.4052, 0.4901, 0.8816], ["O", 0.2515, 0.2194, 0.7008], ["O", 0.2939, 0.005, 0.7052], ["Zn", 0.0577, 0.4749, 0.7854], ["O", 0.8389, 0.1717, 0.6466], ["O", 0.1546, 0.4934, 0.9093], ["O", 0.5286, 0.9476, 0.8594], ["O", 0.5446, 0.4881, 0.8632], ["O", 0.6729, 0.4681, 0.9098], ["O", 0.1563, 0.9907, 0.9188], ["Ti", 0.7229, 0.6649, 0.8874], ["O", 0.8453, 0.8071, 0.9116], ["Zn", 0.4227, 0.4706, 0.7665], ["Zn", 0.7099, 0.3156, 0.7883], ["Zn", 0.5035, 0.3733, 0.9427], ["O", 0.0208, 0.5188, 0.6447], ["O", 0.5964, 0.4997, 0.7436], ["O", 0.2708, 0.2777, 0.7573]]}, "definitions": "The barrier for holes is the channel's valence edge less the insulator's, and that for electrons is the insulator's conduction edge less the channel's. By our own rule, the glass's valence edge passes over one filled level for every 20 anions, which in oxides usually puts it 0.2 to 0.7 eV under the highest, and with nitrogen can put it further. Its conduction edge passes over up to as many empty levels that are spread over fewer than ten atoms.", "notes_on_the_results": {"known_limit": "Against 12 measured cases on GaN and SiC, ten of this method's conduction edges were within about 0.8 eV, as often high as low. MgO's was about 3 eV too low, and that of an oxide of Al and Ti 1.5 eV too high. So a change in the barrier for electrons between insulators was no better than predicting none. "}, "run_times": ["r²SCAN and HSE06 on the channel's crystal (4 atoms): 11 s on 16 vCPUs (Intel Xeon).", "melt, quench and vibrations of the glass with PET-MAD, 6 runs (117 atoms): 964 to 1,126 s each on 4 vCPUs (Intel Xeon).", "r²SCAN relaxation of the glass in the DFT code, 6 runs (117 atoms): 205 to 996 s each on 16 vCPUs (AMD EPYC, Intel Xeon).", "levels of the glass in the DFT code, once with HSE06 and twice with dielectric-dependent PBE0, 6 runs (117 atoms): 366 to 647 s each on 16 vCPUs (AMD EPYC, Intel Xeon).", "melt and quench of the insulator on the channel with PET-MAD, 10 runs (294 atoms): 1,125 to 1,702 s each on 16 vCPUs (AMD EPYC).", "r²SCAN relaxation of the stack in the DFT code, 10 runs (384 atoms): 372 to 814 s each on 16 vCPUs (AMD EPYC, Intel Xeon)."]}